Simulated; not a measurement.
{"material": "amorphous SiO₂/largely crystalline HfO₂ with an oxide layer of 75% P and 25% Ga", "family": "dipole layers between amorphous silica and largely crystalline hafnia", "design": {"dopant": "P", "codopant": "Ga", "share": 25}, "added_cations_1e14_per_cm2": {"Ga": 1.81, "P": 5.44}, "method": "Learned potentials made this structure. NEP89 quenched the two films, and PET-MAD relaxed them, and then, with every mass set to 25 u, melted the middle of the stack at 5000 K, held it at 3200 K for 4.5 ps, cooled it to 1400 K in 9 ps and then to 100 K, and relaxed it. r²SCAN at 500 eV (PAW, Γ point, dipole correction) then relaxed it for up to 12 steps, towards 0.12 eV/Å. Atoms tagged 0 stayed where the potentials put them, and those tagged 2 moved as one body. The undoped stacks' and crystalline oxides' values were calculated beforehand in the DFT code, with the same PAW files. A threshold shift is the vacuum step of a blank, which is the same stack with a layer of HfO₂, less this stack's. In trials with P alone, no chain of bonds joined the silica to the hafnia in 3 of 16 cells. The shift of such a cell is that of two separate faces with the oxide between them, and not of a bonded gate stack.", "check_against_measurements": "This method missed its check: for six elements, differences between mean shifts were 0.32 V off, where 0.25 was allowed and predicting no change gives 0.44. That supports a large change's direction, and not its size. The other quantities are unchecked. No measured shift was compared for Ga. No measured shift was compared for P.", "limits": "There is no silicon channel, gate metal or fixed charge, and the layer was put at the interface by hand. The potentials have no explicit long-range electrostatics. PET-MAD's energies favour large dipoles more than r²SCAN's do, so it probably exaggerates differences between layers. The slab's free faces can set its gap. The melt's height is fixed by an assumed volume for each oxide, which the added thickness mostly repeats.", "note": "This is one small glass. Its step scatters from glass to glass by 0.6 to 1.2 V, depending on the layer, so only the mean of many is a prediction. A state's shares are as the DFT code divides it among the atoms, and another division would give other shares.", "zero_of_the_shifts": "The blank only adds HfO₂ to HfO₂, which should shift nothing, yet its vacuum step lies 0.26 ± 0.05 V from that of the stack with no layer, for an unknown cause. So the zero of these shifts is unsure by about that much, and those from the blank were mostly more negative than the measured ones.", "threshold_shift_of_all_cells_V": {"mean": -0.287, "standard_error": 0.1, "cells": 124, "mean_from_the_stack_with_no_layer": -0.021}, "r2SCAN": {"vacuum_step_hafnia_less_silica_eV": -0.382, "slab_gap_eV": 3.917, "highest_filled_state_shares": {"Si": 0.0, "O": 0.94, "Hf": 0.05, "P": 0.0, "Ga": 0.0}, "lowest_empty_state_shares": {"Si": 0.0, "O": 0.4, "Hf": 0.6, "P": 0.0, "Ga": 0.0}, "threshold_shift_V": -1.245, "largest_force_left_eV_per_angstrom": 0.048, "dopants": {"Ga": {"effective_coordination_number": 3.97, "oxygen_bond_angstrom": 1.823, "share_of_its_oxygens_on_Si": 0.25, "share_of_its_oxygens_on_Hf": 0.25}, "P": {"effective_coordination_number": 3.89, "oxygen_bond_angstrom": 1.533, "share_of_its_oxygens_on_Si": 0.14, "share_of_its_oxygens_on_Hf": 0.48}}, "Si_O_Si_bridges": 45, "oxygens_on_one_Si": 6, "O_O_bonds": 0}, "structure_from_the_learned_potentials": {"cell_angstrom": [10.5, 10.5, 30.0], "elements": "Si Si O O Si O O Si O Si Si Si O O O O Si Si O O O O Si O O O O O Si O Si O O O O O Si O Si O Si O O O O O O O O O Si O Si Si Si Si O Si O O O O O Si Si O O O O O O Si O O O O O O Hf O O O O O Hf O O Hf O Hf O O Hf O O O Hf Hf O Hf Hf O O Hf O O O O Hf Hf O Hf Hf Hf O O O O Hf O O O O O O O Hf O Hf Hf O O Hf O O O O Hf Hf Hf O Hf O O O O P O O O O O O O O P P Ga O Ga O O O O O O P P P O", "tags": "10011110111001011101001010100101101010011100011111101000111000010011101011221221211222222111112112122221121222212121111222111111212221212121112211111111111111111111111111", "positions_angstrom": [[7.364, 4.708, 13.156], [10.06, 7.42, 6.312], [2.42, 7.739, 7.45], [3.544, 8.098, 9.78], [0.957, 10.48, 14.051], [0.571, 3.536, 9.361], [5.957, 5.671, 9.896], [6.4, 3.985, 6.858], [5.731, 10.08, 10.585], [3.076, 2.615, 10.995], [8.211, 2.623, 11.418], [7.18, 6.887, 6.005], [9.618, 8.591, 7.363], [2.962, 2.625, 14.59], [2.889, 2.609, 8.374], [0.795, 9.67, 10.098], [0.439, 3.777, 10.952], [7.386, 4.984, 9.496], [6.654, 5.325, 5.915], [0.135, 5.335, 11.202], [2.307, 5.9, 5.654], [6.117, 7.909, 5.275], [5.507, 6.151, 11.395], [0.992, 3.598, 6.848], [3.997, 3.685, 10.122], [8.722, 7.001, 5.446], [9.685, 7.855, 11.334], [6.251, 1.048, 8.422], [8.091, 9.01, 7.728], [3.902, 6.321, 11.552], [3.432, 8.661, 8.3], [2.603, 0.298, 13.633], [2.444, 1.217, 10.414], [0.709, 1.144, 8.296], [5.92, 5.097, 12.532], [4.889, 4.062, 7.428], [9.32, 6.282, 11.208], [2.571, 5.163, 8.129], [4.986, 8.916, 5.9], [1.696, 7.812, 11.728], [1.68, 0.271, 9.304], [0.317, 9.871, 12.684], [0.806, 8.001, 5.408], [0.138, 6.085, 7.072], [6.625, 2.439, 6.277], [3.929, 2.064, 12.312], [7.721, 1.21, 10.798], [8.416, 5.733, 12.429], [7.601, 3.733, 10.454], [8.546, 6.074, 9.786], [3.229, 7.767, 11.324], [2.778, 10.134, 8.293], [0.466, 8.836, 11.461], [1.266, 2.675, 8.183], [3.678, 4.028, 8.494], [6.469, 0.862, 6.797], [7.399, 4.92, 14.73], [5.59, 9.108, 11.862], [7.665, 3.106, 12.869], [7.447, 4.266, 8.057], [7.717, 10.283, 6.741], [4.834, 8.659, 7.506], [3.55, 8.438, 5.213], [6.91, 0.288, 9.732], [1.484, 5.181, 6.903], [7.299, 7.582, 7.491], [1.855, 3.442, 11.65], [7.889, 9.593, 9.22], [9.822, 2.724, 11.469], [5.354, 0.035, 5.872], [4.023, 8.899, 12.187], [2.321, 7.546, 5.835], [4.322, 5.71, 16.957], [7.988, 9.537, 19.073], [3.686, 4.378, 24.736], [6.131, 7.872, 24.784], [7.821, 0.646, 21.159], [6.451, 6.121, 22.971], [7.568, 0.873, 23.251], [3.297, 1.564, 18.764], [3.73, 6.117, 22.775], [0.334, 9.341, 18.312], [2.533, 7.794, 21.076], [8.985, 9.62, 22.774], [7.569, 4.372, 23.257], [8.939, 7.873, 24.732], [3.685, 0.873, 24.726], [2.32, 7.87, 23.253], [6.126, 0.868, 24.776], [1.167, 2.83, 15.665], [2.646, 9.443, 19.098], [10.47, 4.159, 14.997], [9.193, 9.597, 20.681], [8.304, 6.694, 18.899], [8.933, 0.875, 24.728], [9.033, 5.109, 17.186], [1.379, 7.887, 19.334], [10.233, 6.12, 24.36], [10.309, 4.556, 20.737], [2.32, 4.372, 23.258], [4.984, 9.618, 24.355], [6.45, 2.623, 22.969], [1.205, 9.621, 22.973], [6.509, 3.958, 19.7], [2.737, 6.324, 18.751], [6.13, 4.368, 24.787], [9.28, 7.589, 16.651], [8.978, 2.626, 22.775], [4.982, 6.119, 24.363], [2.316, 0.872, 23.256], [3.729, 2.628, 22.777], [9.236, 6.128, 20.742], [7.571, 7.87, 23.257], [3.409, 2.703, 20.428], [1.201, 6.12, 22.966], [10.416, 0.602, 20.373], [5.591, 6.016, 19.221], [10.383, 7.896, 20.71], [9.865, 2.643, 20.688], [8.937, 4.378, 24.733], [3.733, 9.618, 22.771], [1.2, 2.621, 22.966], [2.846, 0.796, 21.181], [5.02, 7.776, 20.772], [5.069, 4.328, 21.054], [1.245, 2.586, 19.91], [1.516, 0.843, 18.845], [7.757, 7.858, 21.114], [10.232, 9.62, 24.362], [3.925, 5.908, 20.717], [0.881, 7.868, 24.783], [0.876, 0.872, 24.785], [4.982, 2.621, 24.362], [5.555, 2.19, 19.917], [0.88, 4.368, 24.783], [7.704, 4.741, 21.074], [3.689, 7.871, 24.725], [3.855, 9.52, 20.663], [10.231, 2.621, 24.36], [6.558, 8.059, 19.454], [8.206, 2.641, 19.458], [6.923, 0.872, 19.337], [6.456, 9.619, 22.963], [8.979, 6.123, 22.775], [6.48, 4.558, 17.589], [2.108, 4.514, 16.901], [9.32, 6.49, 17.699], [6.208, 7.63, 11.63], [2.536, 4.498, 21.185], [0.851, 9.404, 15.236], [8.595, 2.447, 16.071], [5.52, 9.455, 15.539], [6.296, 7.249, 17.315], [0.156, 6.46, 18.454], [4.872, 1.107, 14.315], [3.507, 1.536, 13.713], [3.105, 5.09, 17.833], [10.184, 9.244, 16.615], [6.283, 9.896, 13.118], [8.795, 4.232, 15.602], [0.443, 1.437, 14.405], [8.868, 10.464, 16.37], [0.849, 1.633, 17.181], [3.778, 4.172, 18.83], [7.176, 0.837, 14.828], [6.874, 1.139, 17.31], [7.925, 1.118, 16.215], [5.924, 10.421, 14.541], [5.748, 5.888, 17.636], [5.517, 9.874, 19.534]]}, "structure_after_r2SCAN": {"cell_angstrom": [10.5, 10.5, 30.0], "elements": "Si Si O O Si O O Si O Si Si Si O O O O Si Si O O O O Si O O O O O Si O Si O O O O O Si O Si O Si O O O O O O O O O Si O Si Si Si Si O Si O O O O O Si Si O O O O O O Si O O O O O O Hf O O O O O Hf O O Hf O Hf O O Hf O O O Hf Hf O Hf Hf O O Hf O O O O Hf Hf O Hf Hf Hf O O O O Hf O O O O O O O Hf O Hf Hf O O Hf O O O O Hf Hf Hf O Hf O O O O P O O O O O O O O P P Ga O Ga O O O O O O P P P O", "tags": "10011110111001011101001010100101101010011100011111101000111000010011101011221221211222222111112112122221121222212121111222111111212221212121112211111111111111111111111111", "positions_angstrom": [[7.454, 4.703, 13.196], [10.06, 7.42, 6.312], [2.42, 7.739, 7.45], [3.582, 8.086, 9.77], [1.141, 10.486, 14.058], [0.587, 3.528, 9.371], [6.022, 5.627, 9.934], [6.4, 3.985, 6.858], [5.769, 10.074, 10.598], [3.116, 2.609, 10.989], [8.273, 2.612, 11.426], [7.18, 6.887, 6.005], [9.618, 8.591, 7.363], [3.159, 2.636, 14.58], [2.889, 2.609, 8.374], [0.824, 9.66, 10.102], [0.478, 3.761, 10.969], [7.455, 4.982, 9.502], [6.654, 5.325, 5.915], [0.176, 5.322, 11.2], [2.307, 5.9, 5.654], [6.117, 7.909, 5.275], [5.586, 6.135, 11.427], [0.992, 3.598, 6.848], [4.024, 3.683, 10.102], [8.722, 7.001, 5.446], [9.758, 7.855, 11.37], [6.251, 1.048, 8.422], [8.091, 9.01, 7.728], [3.98, 6.309, 11.55], [3.432, 8.661, 8.3], [2.786, 0.295, 13.627], [2.462, 1.217, 10.41], [0.709, 1.144, 8.296], [6.002, 5.11, 12.59], [4.889, 4.062, 7.428], [9.377, 6.286, 11.215], [2.571, 5.163, 8.129], [4.986, 8.916, 5.9], [1.772, 7.804, 11.724], [1.685, 0.274, 9.309], [0.459, 9.895, 12.692], [0.806, 8.001, 5.408], [0.138, 6.085, 7.072], [6.625, 2.439, 6.277], [4.019, 2.071, 12.263], [7.753, 1.216, 10.785], [8.476, 5.729, 12.43], [7.738, 3.73, 10.432], [8.602, 6.093, 9.782], [3.304, 7.753, 11.325], [2.778, 10.134, 8.293], [0.545, 8.836, 11.487], [1.266, 2.675, 8.183], [3.678, 4.028, 8.494], [6.469, 0.862, 6.797], [7.566, 4.894, 14.767], [5.674, 9.085, 11.871], [7.708, 3.102, 12.861], [7.447, 4.266, 8.057], [7.717, 10.283, 6.741], [4.834, 8.659, 7.506], [3.55, 8.438, 5.213], [6.929, 0.295, 9.735], [1.484, 5.181, 6.903], [7.299, 7.582, 7.491], [1.905, 3.44, 11.649], [7.904, 9.6, 9.213], [9.886, 2.69, 11.5], [5.354, 0.035, 5.872], [4.109, 8.871, 12.19], [2.321, 7.546, 5.835], [4.593, 5.726, 16.981], [8.281, 9.545, 19.115], [3.999, 4.387, 24.781], [6.444, 7.881, 24.829], [8.12, 0.668, 21.2], [6.764, 6.129, 23.017], [7.881, 0.881, 23.297], [3.563, 1.577, 18.774], [4.043, 6.126, 22.821], [0.648, 9.336, 18.273], [2.821, 7.798, 21.107], [9.298, 9.629, 22.82], [7.882, 4.38, 23.303], [9.252, 7.881, 24.778], [3.998, 0.882, 24.772], [2.633, 7.878, 23.298], [6.44, 0.877, 24.822], [1.38, 2.865, 15.683], [2.922, 9.461, 19.154], [10.635, 4.144, 15.007], [9.469, 9.598, 20.738], [8.575, 6.664, 18.939], [9.246, 0.883, 24.773], [9.319, 5.074, 17.227], [1.667, 7.901, 19.353], [10.546, 6.129, 24.406], [10.59, 4.539, 20.803], [2.633, 4.38, 23.303], [5.298, 9.627, 24.4], [6.763, 2.631, 23.014], [1.518, 9.63, 23.019], [6.794, 3.992, 19.732], [3.005, 6.342, 18.757], [6.443, 4.376, 24.832], [9.54, 7.548, 16.685], [9.292, 2.634, 22.82], [5.295, 6.128, 24.408], [2.63, 0.881, 23.301], [4.043, 2.637, 22.822], [9.543, 6.124, 20.788], [7.884, 7.879, 23.302], [3.691, 2.704, 20.439], [1.514, 6.128, 23.012], [10.706, 0.581, 20.379], [5.854, 6.029, 19.238], [10.67, 7.91, 20.722], [10.149, 2.63, 20.72], [9.25, 4.387, 24.778], [4.046, 9.627, 22.816], [1.513, 2.63, 23.011], [3.162, 0.81, 21.22], [5.311, 7.78, 20.81], [5.363, 4.353, 21.078], [1.523, 2.576, 19.941], [1.788, 0.85, 18.844], [8.05, 7.871, 21.153], [10.545, 9.628, 24.408], [4.201, 5.92, 20.76], [1.194, 7.877, 24.828], [1.189, 0.881, 24.83], [5.295, 2.63, 24.407], [5.839, 2.222, 19.914], [1.193, 4.377, 24.829], [7.993, 4.758, 21.104], [4.002, 7.88, 24.771], [4.137, 9.526, 20.711], [10.544, 2.63, 24.405], [6.843, 8.072, 19.502], [8.489, 2.642, 19.482], [7.209, 0.89, 19.38], [6.769, 9.628, 23.009], [9.292, 6.131, 22.82], [6.756, 4.585, 17.599], [2.374, 4.538, 16.906], [9.594, 6.458, 17.744], [6.293, 7.614, 11.614], [2.831, 4.511, 21.221], [1.059, 9.383, 15.214], [8.751, 2.401, 16.03], [5.531, 9.474, 15.511], [6.564, 7.272, 17.341], [0.43, 6.448, 18.498], [5.077, 1.14, 14.209], [3.671, 1.547, 13.689], [3.373, 5.105, 17.847], [10.424, 9.211, 16.618], [6.413, 9.83, 13.121], [8.967, 4.208, 15.651], [0.664, 1.449, 14.429], [9.1, 10.424, 16.317], [1.083, 1.675, 17.197], [4.037, 4.179, 18.84], [7.334, 0.743, 14.844], [7.111, 1.058, 17.335], [8.124, 1.055, 16.21], [6.046, 10.404, 14.53], [6.02, 5.911, 17.661], [5.814, 9.894, 19.624]]}, "run_times": ["melt and quench of 2 cells with the learned potential PET-MAD, 64 runs (170 atoms): 2,056 to 5,456 s each on 4 vCPUs (AMD EPYC, Intel Xeon).", "r²SCAN relaxation, 127 runs (170 atoms): 117 to 1,226 s each on 16 vCPUs (AMD EPYC, Intel Xeon).", "HSE06 single point, 4 runs (170 atoms): 515 to 1,251 s each on 16 vCPUs (AMD EPYC, Intel Xeon)."]}